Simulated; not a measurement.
{"material": "amorphous Nb₀.₉Zr₀.₁O₂.₄₅ on 4H-SiC", "family": "amorphous insulators on GaN and silicon carbide", "design": {"channel": "4H-SiC", "host": "Nb", "guest": "Zr", "share": 0.1, "nitrogen": 0}, "what": "one cell of amorphous Nb₀.₉Zr₀.₁O₂.₄₅", "formula": "Nb26Zr3O71", "method": "Quenched from the melt with the learned potential PET-MAD, which also gave the vibrations, and relaxed with its cell in r²SCAN (our DFT code). The gap with vibrations is from one snapshot, so its difference from the gap at rest is noisy. A gap is at Γ. It passes over one filled level for every 20 anions, and up to as many empty ones that are spread over fewer than ten atoms. The number of empty levels that are passed over is 0 in r²SCAN, 0 in HSE06, and in dielectric-dependent PBE0 0 at rest and 2 in the snapshot. So those four gaps may not all end on the same level. With no empty level passed over in each, and the same filled ones, the gaps would be 3.43, 4.46, 5.14 and 4.81 eV. Our DFT code is version 0.2.0, and VASP is version 6.6.1, in our patched build r10. PET-MAD gives forces in two ways, as the gradient of its energy and by a quicker direct prediction, which needn't agree with it. This cell was quenched with the gradient, and the glasses in the method's own check against measurements with the direct forces. The optical permittivity is from r²SCAN in VASP.", "check_against_measurements": {"summary": "Barriers for holes were compared with 18 photoemission values from three groups, mostly of simple oxides on GaN. A change of insulator within one group's values was 0.63 eV off, against 1.03 eV for predicting no change, but among the metal oxides alone it was hardly better than predicting no change. Barriers for electrons failed the same check (1.6 eV off, no better than no change), and oxynitrides, the interface's own dipole and the other properties are unchecked.", "properties": {"barrier for holes": {"bar": "missed, with an error in a change of 0.63 eV, where 0.5 was allowed and predicting no change gives 1.03", "least_change_taken_as_resolved": "0.65 eV"}}, "failed": {"barrier for electrons": "an error in a change of 1.63 eV, against a bar of 0.50 and 1.60 for predicting no change"}}, "known_limit": "Against 12 measured cases on GaN and SiC, ten of this method's conduction edges were within about 0.8 eV, as often high as low. MgO's was about 3 eV too low, and that of an oxide of Al and Ti 1.5 eV too high. So a change in the barrier for electrons between insulators was no better than predicting none.", "caveats": ["By our own rule, a cell is partly crystallised if its cations' strongest Bragg peak is over half a perfect crystal's. Glassy ones have 0.15 to 0.4 of it, and some lie between.", "The hybrid's gaps of these glasses can miss those of real films by about 2 eV either way. Silica's is 9.9 eV against a measured 8.9 (Afanas'ev and Stesmans, 2000), and MgO's barriers on GaN are 2.3 eV for holes and 0.1 for electrons, against a measured 1.2 and 2.8 (Supardan and colleagues, 2019)."], "quench_ps": 13.8, "partly_crystallised": false, "density_g_cm3": 4.013, "optical_permittivity_zz": 4.164, "gap_ev": {"r2scan": 3.428, "hse06": 4.461, "dielectric_dependent_pbe0": 5.135, "dielectric_dependent_pbe0_with_vibrations": 5.096}, "cations": {"Nb": {"anions_around": 5.385, "median_bond_angstrom": 1.941}, "Zr": {"anions_around": 6.0, "median_bond_angstrom": 2.094}}, "largest_force_left_ev_angstrom": 0.055, "structure_from_learned_potential": {"lattice_angstrom": [[11.698, 0.0, 0.0], [0.0, 11.698, 0.0], [0.0, 0.0, 11.698]], "sites_fractional": [["O", 0.9176, 0.3283, 0.2275], ["Nb", 0.2168, 0.4147, 0.2474], ["Nb", 0.2067, 0.9254, 0.8964], ["Nb", 0.7084, 0.4398, 0.9008], ["O", 0.858, 0.0377, 0.9192], ["O", 0.7981, 0.1411, 0.407], ["O", 0.1963, 0.7697, 0.8926], ["Nb", 0.9432, 0.067, 0.7679], ["Nb", 0.4073, 0.1023, 0.4632], ["O", 0.7002, 0.6912, 0.4829], ["O", 0.8064, 0.9179, 0.4797], ["O", 0.1561, 0.0886, 0.1878], ["Nb", 0.5364, 0.632, 0.1819], ["Nb", 0.6742, 0.1986, 0.3342], ["O", 0.8513, 0.5247, 0.3661], ["O", 0.969, 0.094, 0.6136], ["O", 0.6809, 0.9789, 0.0213], ["O", 0.5448, 0.5574, 0.3276], ["Nb", 0.8485, 0.7183, 0.8285], ["O", 0.0217, 0.1736, 0.3743], ["Nb", 0.802, 0.4584, 0.1965], ["Nb", 0.4584, 0.936, 0.7048], ["O", 0.779, 0.0319, 0.7311], ["O", 0.0513, 0.7599, 0.2446], ["O", 0.4525, 0.5671, 0.6452], ["O", 0.3546, 0.3473, 0.6852], ["O", 0.2359, 0.5106, 0.5525], ["O", 0.9003, 0.4397, 0.5885], ["O", 0.5569, 0.9648, 0.8295], ["Nb", 0.1433, 0.6038, 0.8843], ["O", 0.3808, 0.2074, 0.0766], ["O", 0.4339, 0.4121, 0.4751], ["Zr", 0.938, 0.0352, 0.4571], ["O", 0.0694, 0.4733, 0.8105], ["O", 0.5886, 0.34, 0.0028], ["O", 0.3883, 0.9392, 0.4427], ["O", 0.1404, 0.5492, 0.2988], ["Nb", 0.6167, 0.9285, 0.1631], ["O", 0.5775, 0.8888, 0.5942], ["O", 0.1334, 0.3141, 0.1617], ["O", 0.5644, 0.4539, 0.814], ["O", 0.7922, 0.4155, 0.0427], ["Nb", 0.8675, 0.9652, 0.0682], ["O", 0.2146, 0.3459, 0.3844], ["O", 0.9591, 0.6726, 0.4652], ["O", 0.9318, 0.5639, 0.1757], ["Nb", 0.9996, 0.7702, 0.606], ["O", 0.9867, 0.6671, 0.8889], ["O", 0.5877, 0.7755, 0.1191], ["Nb", 0.4098, 0.467, 0.7692], ["O", 0.9167, 0.1063, 0.1373], ["O", 0.8241, 0.8301, 0.9486], ["O", 0.6953, 0.3471, 0.2746], ["O", 0.6724, 0.483, 0.5359], ["O", 0.2467, 0.9646, 0.0456], ["O", 0.8051, 0.3751, 0.8025], ["O", 0.2557, 0.8888, 0.2613], ["O", 0.9686, 0.2154, 0.8071], ["O", 0.7515, 0.5929, 0.8831], ["Nb", 0.3314, 0.0767, 0.1526], ["O", 0.9379, 0.8472, 0.7363], ["O", 0.6414, 0.0975, 0.2226], ["O", 0.1128, 0.3178, 0.6223], ["O", 0.6962, 0.5761, 0.1791], ["O", 0.1303, 0.7053, 0.6656], ["Nb", 0.015, 0.206, 0.2237], ["Nb", 0.3472, 0.7964, 0.3729], ["Nb", 0.6693, 0.8444, 0.4724], ["O", 0.366, 0.4088, 0.1968], ["O", 0.5486, 0.1794, 0.4366], ["Nb", 0.7172, 0.9424, 0.8493], ["O", 0.3276, 0.977, 0.8137], ["O", 0.3623, 0.3972, 0.9208], ["Nb", 0.2468, 0.3536, 0.5527], ["O", 0.0186, 0.9043, 0.0651], ["Nb", 0.1092, 0.9219, 0.2036], ["O", 0.7111, 0.8046, 0.7719], ["O", 0.3609, 0.1209, 0.3011], ["Nb", 0.0009, 0.6273, 0.3047], ["O", 0.4868, 0.5362, 0.0684], ["O", 0.0824, 0.0037, 0.8311], ["Nb", 0.443, 0.366, 0.0487], ["O", 0.866, 0.6565, 0.6611], ["O", 0.2917, 0.1901, 0.5135], ["O", 0.4341, 0.6885, 0.4741], ["O", 0.7863, 0.9053, 0.1916], ["O", 0.0074, 0.9647, 0.3095], ["O", 0.4027, 0.7083, 0.2457], ["Zr", 0.9775, 0.3679, 0.7256], ["O", 0.2885, 0.5793, 0.7877], ["O", 0.4597, 0.9794, 0.141], ["O", 0.2267, 0.7441, 0.4555], ["Nb", 0.5227, 0.5339, 0.4847], ["Zr", 0.297, 0.6674, 0.607], ["Nb", 0.8182, 0.5568, 0.5221], ["O", 0.4412, 0.0698, 0.6243], ["O", 0.3726, 0.8052, 0.6792], ["O", 0.5984, 0.8782, 0.332], ["O", 0.0347, 0.8968, 0.5245], ["O", 0.1758, 0.554, 0.0197]]}, "structure_after_r2scan": {"lattice_angstrom": [[11.553, -0.304, 0.168], [-0.304, 11.699, 0.086], [0.168, 0.086, 11.723]], "sites_fractional": [["O", 0.9087, 0.3198, 0.2233], ["Nb", 0.2145, 0.423, 0.2436], ["Nb", 0.2009, 0.9234, 0.9097], ["Nb", 0.7033, 0.4322, 0.8984], ["O", 0.8636, 0.0312, 0.915], ["O", 0.8013, 0.1516, 0.4267], ["O", 0.1909, 0.7682, 0.8983], ["Nb", 0.9538, 0.0622, 0.7625], ["Nb", 0.4055, 0.1079, 0.471], ["O", 0.6929, 0.6867, 0.4955], ["O", 0.7908, 0.9172, 0.4615], ["O", 0.1607, 0.0916, 0.1891], ["Nb", 0.5375, 0.6339, 0.1764], ["Nb", 0.6829, 0.1999, 0.3444], ["O", 0.8461, 0.5285, 0.3625], ["O", 0.9843, 0.0847, 0.6072], ["O", 0.6832, 0.9787, 0.0231], ["O", 0.549, 0.5686, 0.3271], ["Nb", 0.8491, 0.7163, 0.8313], ["O", 0.0198, 0.1721, 0.3656], ["Nb", 0.799, 0.4576, 0.1896], ["Nb", 0.4584, 0.9429, 0.7124], ["O", 0.788, 0.0231, 0.7267], ["O", 0.0526, 0.7592, 0.2421], ["O", 0.4559, 0.5721, 0.6431], ["O", 0.3462, 0.352, 0.6839], ["O", 0.2377, 0.5156, 0.5506], ["O", 0.8964, 0.4393, 0.584], ["O", 0.5623, 0.972, 0.8313], ["Nb", 0.1425, 0.5999, 0.8866], ["O", 0.376, 0.212, 0.0812], ["O", 0.428, 0.4201, 0.4739], ["Zr", 0.935, 0.0334, 0.4535], ["O", 0.0662, 0.4708, 0.8107], ["O", 0.5817, 0.3363, 1.0], ["O", 0.39, 0.9478, 0.4468], ["O", 0.1404, 0.5523, 0.3053], ["Nb", 0.6155, 0.9331, 0.1662], ["O", 0.5777, 0.8984, 0.598], ["O", 0.1338, 0.32, 0.1556], ["O", 0.5609, 0.4478, 0.8088], ["O", 0.7904, 0.4125, 0.0378], ["Nb", 0.8733, 0.957, 0.0651], ["O", 0.2111, 0.3494, 0.3789], ["O", 0.9611, 0.6685, 0.4663], ["O", 0.9414, 0.5551, 0.1735], ["Nb", 0.0025, 0.7661, 0.605], ["O", 0.9828, 0.6598, 0.8882], ["O", 0.5905, 0.7766, 0.1156], ["Nb", 0.4073, 0.4682, 0.768], ["O", 0.9233, 0.1026, 0.1262], ["O", 0.8255, 0.8244, 0.9522], ["O", 0.6914, 0.3472, 0.2758], ["O", 0.6677, 0.4744, 0.5331], ["O", 0.2499, 0.9587, 0.0571], ["O", 0.7995, 0.3674, 0.7989], ["O", 0.26, 0.8988, 0.2678], ["O", 0.9715, 0.2129, 0.7982], ["O", 0.7462, 0.5869, 0.8816], ["Nb", 0.3312, 0.0795, 0.1634], ["O", 0.9418, 0.8431, 0.7368], ["O", 0.6554, 0.0876, 0.2407], ["O", 0.1052, 0.322, 0.6134], ["O", 0.6978, 0.5738, 0.1715], ["O", 0.1342, 0.7084, 0.6628], ["Nb", 0.0123, 0.2077, 0.2155], ["Nb", 0.3612, 0.8025, 0.3678], ["Nb", 0.6522, 0.8364, 0.473], ["O", 0.3672, 0.4193, 0.196], ["O", 0.5526, 0.1861, 0.4451], ["Nb", 0.7197, 0.9384, 0.8504], ["O", 0.3292, 0.9728, 0.8274], ["O", 0.3531, 0.3988, 0.9213], ["Nb", 0.2457, 0.3586, 0.5457], ["O", 0.0282, 0.9043, 0.0607], ["Nb", 0.1129, 0.9189, 0.2049], ["O", 0.7065, 0.7988, 0.7805], ["O", 0.3682, 0.1273, 0.3061], ["Nb", 0.0001, 0.6229, 0.3054], ["O", 0.4926, 0.5397, 0.0585], ["O", 0.0886, 0.0054, 0.8335], ["Nb", 0.4364, 0.3712, 0.0459], ["O", 0.8635, 0.6537, 0.662], ["O", 0.2874, 0.1942, 0.5146], ["O", 0.4479, 0.7036, 0.4757], ["O", 0.7869, 0.9019, 0.191], ["O", 0.0039, 0.9628, 0.3053], ["O", 0.3998, 0.7041, 0.2433], ["Zr", 0.9723, 0.3679, 0.7224], ["O", 0.2879, 0.5816, 0.7882], ["O", 0.464, 0.9831, 0.1473], ["O", 0.2384, 0.7449, 0.4527], ["Nb", 0.5271, 0.5408, 0.4839], ["Zr", 0.303, 0.6715, 0.6067], ["Nb", 0.816, 0.5551, 0.5234], ["O", 0.4341, 0.0753, 0.6323], ["O", 0.3739, 0.8082, 0.6864], ["O", 0.5781, 0.8616, 0.3318], ["O", 0.0289, 0.8931, 0.5177], ["O", 0.1729, 0.549, 0.0216]]}, "run_times": ["r²SCAN and HSE06 on the channel's crystal in our DFT code (8 atoms): 8 s on 16 vCPUs (Intel Xeon).", "melt and quench of the insulator on the channel with PET-MAD, 10 runs (273 atoms): 690 to 1,683 s each on 16 vCPUs (AMD EPYC, Intel Xeon).", "r²SCAN relaxation of the stack in our DFT code, 10 runs (369 atoms): 214 to 602 s each on 16 vCPUs (AMD EPYC, Intel Xeon).", "melt, quench and vibrations of the glass with PET-MAD, on its energy's gradient, 6 runs (100 atoms): 3,254 to 3,373 s each on 4 vCPUs (AMD EPYC).", "r²SCAN relaxation of the glass in our DFT code, 6 runs (100 atoms): 130 to 1,316 s each on 16 vCPUs (AMD EPYC, Intel Xeon).", "levels of the glass in our DFT code, once with HSE06 and twice with dielectric-dependent PBE0, 6 runs (100 atoms): 239 to 862 s each on 16 vCPUs (AMD EPYC, Intel Xeon)."]}